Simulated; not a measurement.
{"formula": "C16H8Br4I3S12", "space_group": "P-1", "property": "electric field gradients and quadrupole couplings", "method": {"name": "r²SCAN+rVV10", "program": "dft", "known_error": "In our tests on 74 crystals, 83 quadrupole couplings of various elements lay typically 10% from the measured ones, and within 25% four times in five, though small ones can be far off."}, "notes": ["The gradients are for atoms at rest. Vzz is the tensor's principal value of largest size. A coupling is the size of eQVzz/h, for the isotope's tabulated quadrupole moment Q (Stone, IAEA, INDC(NDS)-0833, 2021). A site's number counts its element's sites in the structure's order.", "Spin–orbit coupling is left out, which can move the gradients at and beside I. In our tests it moved some heavy elements' by next to nothing, and Bi's in Bi₂Se₃ by over half.", "Our tests had no ²H. Where water or a CH₃, NH₃ or NH₄ group turns, a measured coupling is an average, and can be far smaller."], "caution": "Some of these results are doubtful; see the notes after them.", "values": {"sites": {"C1": {"Vzz_1e21_V_per_m2": 2.69, "asymmetry": 0.5}, "C2": {"Vzz_1e21_V_per_m2": 1.59, "asymmetry": 0.27}, "C3": {"Vzz_1e21_V_per_m2": 3.11, "asymmetry": 0.47}, "C4": {"Vzz_1e21_V_per_m2": 2.33, "asymmetry": 0.23}, "C5": {"Vzz_1e21_V_per_m2": 1.68, "asymmetry": 0.1}, "C6": {"Vzz_1e21_V_per_m2": 2.15, "asymmetry": 0.18}, "C7": {"Vzz_1e21_V_per_m2": 2.08, "asymmetry": 0.17}, "C8": {"Vzz_1e21_V_per_m2": 2.19, "asymmetry": 0.21}, "H1": {"Vzz_1e21_V_per_m2": 2.69, "asymmetry": 0.04, "isotope": "2H", "quadrupole_coupling_size_MHz": 0.186, "highest_NQR_line_MHz": 0.141}, "H2": {"Vzz_1e21_V_per_m2": 2.68, "asymmetry": 0.02, "isotope": "2H", "quadrupole_coupling_size_MHz": 0.186, "highest_NQR_line_MHz": 0.14}, "H3": {"Vzz_1e21_V_per_m2": 2.72, "asymmetry": 0.04, "isotope": "2H", "quadrupole_coupling_size_MHz": 0.188, "highest_NQR_line_MHz": 0.143}, "H4": {"Vzz_1e21_V_per_m2": 2.62, "asymmetry": 0.06, "isotope": "2H", "quadrupole_coupling_size_MHz": 0.181, "highest_NQR_line_MHz": 0.139}, "S1": {"Vzz_1e21_V_per_m2": -20.1, "asymmetry": 0.98, "isotope": "33S", "quadrupole_coupling_size_MHz": 33.8, "highest_NQR_line_MHz": 19.4}, "S2": {"Vzz_1e21_V_per_m2": -23.1, "asymmetry": 0.85, "isotope": "33S", "quadrupole_coupling_size_MHz": 38.7, "highest_NQR_line_MHz": 21.6}, "S3": {"Vzz_1e21_V_per_m2": -21.0, "asymmetry": 0.92, "isotope": "33S", "quadrupole_coupling_size_MHz": 35.3, "highest_NQR_line_MHz": 19.9}, "S4": {"Vzz_1e21_V_per_m2": -24.9, "asymmetry": 0.74, "isotope": "33S", "quadrupole_coupling_size_MHz": 41.8, "highest_NQR_line_MHz": 22.7}, "S5": {"Vzz_1e21_V_per_m2": -20.4, "asymmetry": 0.95, "isotope": "33S", "quadrupole_coupling_size_MHz": 34.3, "highest_NQR_line_MHz": 19.6}, "S6": {"Vzz_1e21_V_per_m2": -20.1, "asymmetry": 0.98, "isotope": "33S", "quadrupole_coupling_size_MHz": 33.7, "highest_NQR_line_MHz": 19.4}, "I1": {"Vzz_1e21_V_per_m2": 139, "asymmetry": 0.04, "isotope": "127I", "quadrupole_coupling_size_MHz": 2305, "highest_NQR_line_MHz": 691}, "I2": {"Vzz_1e21_V_per_m2": 66.5, "asymmetry": 0.18, "isotope": "127I", "quadrupole_coupling_size_MHz": 1106, "highest_NQR_line_MHz": 330}, "Br1": {"Vzz_1e21_V_per_m2": 84.2, "asymmetry": 0.07, "Vzz_axis": "towards a neighbouring C", "isotope": "79Br", "quadrupole_coupling_size_MHz": 629, "highest_NQR_line_MHz": 314}, "Br2": {"Vzz_1e21_V_per_m2": 86.1, "asymmetry": 0.06, "Vzz_axis": "towards a neighbouring C", "isotope": "79Br", "quadrupole_coupling_size_MHz": 643, "highest_NQR_line_MHz": 322}}}, "structure": {"cell": {"a": 6.713, "b": 7.363, "c": 16.051, "alpha": 95.29, "beta": 99.5, "gamma": 102.72}, "sites": [["C", "2i", 0.0815, 0.4999, 0.121], ["C", "2i", 0.0867, 0.5522, 0.3079], ["C", "2i", 0.1176, 0.6063, 0.8562], ["C", "2i", 0.267, 0.0958, 0.3388], ["C", "2i", 0.2727, 0.5454, 0.2856], ["C", "2i", 0.3632, 0.6939, 0.4436], ["C", "2i", 0.451, 0.0908, 0.3171], ["C", "2i", 0.4631, 0.7716, 0.5244], ["H", "2i", 0.0922, 0.4436, 0.0569], ["H", "2i", 0.0918, 0.6505, 0.1239], ["H", "2i", 0.1229, 0.7555, 0.8579], ["H", "2i", 0.2526, 0.5895, 0.9005], ["S", "2i", 0.0945, 0.6498, 0.4121], ["S", "2i", 0.1617, 0.5166, 0.7535], ["S", "2i", 0.2672, 0.1819, 0.4435], ["S", "2i", 0.3127, 0.4623, 0.1864], ["S", "2i", 0.3285, 0.8311, 0.6028], ["S", "2i", 0.4949, 0.6361, 0.3644], ["I", "1a", 0, 0, 0], ["I", "2i", 0.3733, 0.2332, 0.9589], ["Br", "2i", 0.0089, 0.0093, 0.2668], ["Br", "2i", 0.4873, 0.9945, 0.2102]], "relaxed_in": "r²SCAN+rVV10", "starting_structure": "a measured one from the Crystallography Open Database"}, "ground_state": {"method": "r²SCAN+rVV10", "program": "dft", "energy_above_hull_meV_per_atom": 249, "magnetic_order": "none"}, "notes_on_the_results": {"notes": ["By Löwdin's projections, Br1's p orbital along the axis of Vzz holds 1.12 electrons, and the two across it 1.92 each on average; Br2's p orbital along the axis of Vzz holds 1.12 electrons, and the two across it 1.92 each on average. These counts move charge from anions to cations, so they compare only between sites with like neighbours, and to about 0.03 electron. In our tests such counts followed large changes of a gradient, but not always those of about 10%.", "At C1, C2, C3, C4, C5, C6, C7, C8, H1, H2, H3, H4, S1, S2, S3, S4, S5, S6, I1 and I2, a coarser mesh of k-points may change the gradient by up to a quarter, or by 0.04 × 10²¹ V/m² where it is small.", "Where the asymmetry is near 1, Vzz's sign and axis say little.", "The remaining notes are on the crystal's structure and ground state.", "The ground state's Fermi level lies about 0.2 eV below a gap of about 1.0 eV, with 1 hole between them for every 43 atoms."]}, "run_times": {"this_property": ["r²SCAN+rVV10 single point with electric field gradients, 2 runs (43 atoms): 68 s (72 k-points) and 2.3 min (162 k-points) on 16 vCPUs (Intel Xeon).", "r²SCAN+rVV10 single point (43 atoms, 140 k-points): 2.3 min on 16 vCPUs (Intel Xeon).", "Together these used 92 vCPU-minutes."]}}